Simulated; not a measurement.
{"formula": "KBiMgS3", "space_group": "P2_1/m", "property": "spin–orbit splittings at the band edges", "method": {"name": "r²SCAN with spin–orbit coupling", "program": "dft", "known_error": "In our tests on 11 semiconductors with no atom heavier than tellurium, r²SCAN's split-off energies were typically 5% under the measured ones (in Carrier and Wei, arXiv:cond-mat/0403409), while its gaps are usually too narrow, and its spin splittings have had only one test against measurement (Sakano et al., arXiv:1205.3005)."}, "notes": ["The bands, and so the gap, were made self-consistent with spin–orbit coupling, with no atom moved.", "The crystal has an inversion, which with time reversal keeps every level twofold, so no band's spins are split.", "Coordinates of k are in the reciprocal axes of the conventional cell.", "The remaining notes are on the crystal's structure and ground state.", "Without spin–orbit coupling, the gap in r²SCAN+rVV10 of a compound of Pb, Bi or Po can be far wider than the real one, as it is in PbTe and Bi₂Te₃.", "With spin–orbit coupling a gap in r²SCAN+rVV10 is usually too narrow, so it needn't be nearer the real one than the gap without."], "values": {"r²SCAN_gap_without_the_coupling_eV": 2.38, "r²SCAN_gap_with_the_coupling_eV": 1.76, "valence_top_at": "near k = (0.5, 0.25, −0.5)", "conduction_bottom_at": "zone-boundary point k = (0.5, 0, −0.5)", "valence_spin_splitting_meV": 0, "valence_spin_splitting_coefficient_α_eV_Å": 0, "conduction_spin_splitting_meV": 0, "conduction_spin_splitting_coefficient_α_eV_Å": 0}, "structure": {"cell": {"a": 8.945, "b": 4.102, "c": 9.373, "beta": 101.71}, "sites": [["K", "2e", 0.1758, 0.25, 0.2143], ["Bi", "2e", 0.6532, 0.25, 0.1381], ["Mg", "2e", 0.0956, 0.25, 0.6014], ["S", "2e", 0.1341, 0.25, 0.8651], ["S", "2e", 0.574, 0.25, 0.857], ["S", "2e", 0.8177, 0.25, 0.4959]], "relaxed_in": "r²SCAN+rVV10", "starting_structure": "a calculated one from the Alexandria database"}, "ground_state": {"method": "r²SCAN+rVV10", "program": "dft", "energy_above_hull_meV_per_atom": 82, "magnetic_order": "none"}, "notes_on_the_results": {"notes": ["Without the coupling, the conduction edge at the zone-boundary point k = (0.5, 0, −0.5) has three levels within 726 meV. With it, the second pair of levels there lies 934 meV higher than the first, and the third 1.38 eV higher. The closest fit to one threefold level has a split-off energy of 997 meV. That doesn't count as a value, since levels so far apart may be unrelated, and fit by chance.", "Without the coupling, the valence edge isn't a threefold level that lies clear of the other bands, so it gets no split-off energy."]}, "run_times": {"this_property": ["r²SCAN single point, 2 runs (12 atoms): 9 s (30 k-points) and 20 s (120 k-points) on 4 vCPUs (Intel Xeon).", "r²SCAN single point with band energies, 2 runs (12 atoms, 30 k-points): 8 s (bands at 86 k-points) and 8 s (bands at 61 k-points) on 16 vCPUs (Intel Xeon).", "r²SCAN single point with band energies (12 atoms, 30 k-points, bands at 26 k-points): 14 s on 4 vCPUs (Intel Xeon).", "r²SCAN+SOC single point with band energies (12 atoms, 30 k-points, with a search for the band edges over many further k-points): 16 s on 16 vCPUs (Intel Xeon).", "Together these used 11 vCPU-minutes."]}}